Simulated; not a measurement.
{"film": "amorphous Nb₂O₅", "guest": "Ta", "method": "Plane-wave PAW DFT in our DFT code, at Γ, in fixed periodic cells with one added atom of the guest. Many starts were proposed by a learned potential, and r²SCAN found every structure here, with a cutoff of 330 eV, coarse grids and a held total spin. Energies are single points at those structures, with a free spin and the program's search for lower electronic states, in r²SCAN, r²SCAN+rVV10 and PBEsol at 570 eV, and in HSE06 and DD-PBE0 at 510 eV. (The cutoffs are smooth, and the program's warnings quote their upper ends, 10% higher.) Another method may prefer another site, spin or path than r²SCAN's. DD-PBE0 is PBE0 with 1/ε∞ of exact exchange, here 0.21. A full shell with a wide gap was tested for a magnetic state only in r²SCAN. There is no spin–orbit coupling, and no thermal or zero-point term. A cell's highest filled and lowest empty Kohn–Sham levels are given where they lie at the guest, shifted for its images, which can put them outside the gap.", "cells": "The film is modelled by 6 periodic cells, with no surface, which were chosen from 8 for a low energy and a wide gap. First the learned potential PET-MAD-S 1.6 quenched them from the melt at a median rate of about 60 K/ps, with springs to keep hot anions from pairing. r²SCAN, in an earlier build of our DFT code, then aged each by keeping whichever of over 100 local disturbances lowered it, and r²SCAN+rVV10 relaxed it to zero stress. This record uses 2 of them.", "check_against_measurements": "We found no measured energy of solution or charge level to check these against. Ten ions' bonds in silica, two silicate glasses and As₂Se₃ were a mean of 3.7% from those in X-ray absorption, and mostly too long, which missed our mark of 3%. The measured ions have compensating charges nearby, which these lack, and six are in a glass of another composition.", "known_errors": "Cells scatter by a median 0.14 eV, and in 10 trials another seed's first search moved the stablest energy by a mean of 0.15 eV (each about 6% of a typical one), and at worst by 0.65 eV. In cells four times as large, 9 energies at charge +1 moved by a mean of 0.02 eV (about 1%), 16 at +2 by 0.10 eV (2%), and 10 at higher charges by 0.25 eV (5%), and at worst by 0.53 eV. About a tenth of charged sites have a potential that is centred away from the guest, and can be further off. VASP's r²SCAN, at the same structures, differed from 21 energies of solution by a mean of 0.04 eV (1.5%). A search twice as hard found a site over 0.1 eV lower for 16 of 81 charges, and ended that much higher for 3. Real films have rarer and deeper sites, and other defects, than a few small cells do, and their density may differ.", "film_alone": {"atoms_in_a_cell": {"Nb": 30, "O": 75}, "density_g_per_cm3": 4.68, "r²SCAN_permittivity_at_Γ_as_a_median_of_three_cells": {"static": 28.26, "optical": 4.8}, "gap_at_Γ_eV": {"r²SCAN": 3.12, "r²SCAN+rVV10": 3.12, "PBEsol": 2.72, "HSE06": 4.12, "DD-PBE0": 4.53}}, "definitions": "An energy of solution is that of moving one atom from its own crystal (bcc Ta, relaxed in each semilocal method on a dense mesh), or from the vacuum, to the lowest site found in a cell. Any electrons go to or from the middle of that method's gap. A real contact sets another Fermi level, and each eV higher adds the charge × 1 eV, so a negative energy needn't mean that the metal dissolves. A charge is the whole cell's, and needn't be the guest's oxidation state. Its images are corrected by Kumagai and Oba's scheme. Charges from 0 to +5 were tried. A learned potential relaxed over 100 starts in a cell, in its voids and its bonds, and at each charge r²SCAN relaxed the lowest few and some others. In cell 1 r²SCAN also started from low sites found there for Mo. In cell 2 r²SCAN also started from low sites found there for Mo. The guest replaces no atom, so a slow reaction with the film could end lower. A charge has values only if r²SCAN leaves no loose electron, hole or spin in the film in at least half of the cells, though the film's own bonds may take up or give a pair of electrons. A level under 0 or over the gap lies in a band. Two of the film's atoms count as bonded up to 0.33 Å over their covalent radii's sum, unless both are Si, Ge, B or P and they share two or more N, O or C neighbours. A bond is listed as broken or made only if their distance also changes by over 0.5 Å, and a metal's contacts with metals, Si or Ge aren't listed.", "stablest_charge_at_mid-gap": {"r²SCAN": "+5", "r²SCAN+rVV10": "+5", "PBEsol": "+5", "HSE06": "+5", "DD-PBE0": "+5"}, "its_mean_energy_of_solution_eV": {"from_its_crystal": {"r²SCAN": -8.14, "r²SCAN+rVV10": -8.23, "PBEsol": -7.22}, "from_the_free_atom": {"r²SCAN": -16.06, "r²SCAN+rVV10": -16.54, "PBEsol": -16.15, "HSE06": -16.57, "DD-PBE0": -16.39}}, "references'_moments_μB": {"the_free_atom": 3.0}, "methods_agree_on": {"the_sign_from_its_crystal": true, "the_sign_from_the_free_atom": true}, "by_charge": {"+5": {"mean_from_its_crystal_eV": {"r²SCAN": -8.14, "r²SCAN+rVV10": -8.23, "PBEsol": -7.22}, "mean_from_the_free_atom_eV": {"r²SCAN": -16.06, "r²SCAN+rVV10": -16.54, "PBEsol": -16.15, "HSE06": -16.57, "DD-PBE0": -16.39}, "r²SCAN_lowest_sites": {"cell 2": {"from_its_crystal_eV": -8.57, "charge_correction_in_that_eV": 0.99, "film's_bonds_changed": {"broken": {"Nb–O": 11}, "made": {"Nb–O": 13}}, "neighbours_Å": "O 1.86, O 1.95, O 1.96, O 1.98, O 2.03, O 2.30", "guest's_Bader_charge_e": 3.04, "cell's_moment_μB": 0, "atoms_within_3.6_Å_of_the_guest_xyz": "O -0.15 1.65 0.86; O 1.88 0.13 -0.49; O -1.64 -0.94 0.53; O 0.60 -1.11 1.53; O -0.75 0.04 -1.89; O 0.15 -2.15 -0.81; Nb -0.95 -2.74 0.79; Nb -1.15 -1.97 -2.27; O -1.95 2.47 -1.30"}}}}, "charges_with_no_value": {"0": "In r²SCAN an electron lies in the film, away from the guest, in most or all of the cells.", "+1": "In r²SCAN an electron lies in the film, away from the guest, in most or all of the cells.", "+2": "In r²SCAN an electron lies in the film, away from the guest, in most or all of the cells.", "+3": "In r²SCAN an electron lies in the film, away from the guest, in most or all of the cells.", "+4": "In r²SCAN an electron lies in the film, away from the guest, in most or all of the cells."}, "run_times": ["the guest's starting places, by geometry alone, 2 runs: 5 to 6 s each on 4 vCPUs (AMD EPYC 9755).", "relaxations with a learned potential, and not DFT, 24 runs (106 atoms): 5 to 26 s each on one shared H100.", "relaxations at each charge, in r²SCAN at the searches' cutoff, in our DFT code, 2 runs (106 atoms): 92 to 109 s each on one H100.", "relaxations at each charge, in r²SCAN at the searches' cutoff, in our DFT code, 4 runs (106 atoms): 2 to 79 s each on 4 vCPUs (AMD EPYC 9755).", "single points in r²SCAN, then r²SCAN+rVV10, then PBEsol, with the search for lower states, in our DFT code, 4 runs (105 to 106 atoms): 90 to 156 s each on 8 vCPUs (AMD EPYC, AMD EPYC 9755, Intel Xeon).", "single points in HSE06, then DD-PBE0, with the search for lower states, in our DFT code, 2 runs (105 atoms): 14 to 19 s each on one H200.", "relaxations of the film with the guest taken out, in r²SCAN at the searches' cutoff, in our DFT code, 2 runs (105 atoms): 133 to 185 s each on 4 vCPUs (AMD EPYC 9755).", "single points in r²SCAN, with the search for lower states, in our DFT code, 2 runs (105 atoms): 122 to 185 s each on 8 vCPUs (AMD EPYC 9755).", "single points in HSE06, then DD-PBE0, with the search for lower states, in our DFT code, 2 runs (106 atoms): 16 to 17 s each on one H100.", "the free atom in r²SCAN, in our DFT code (1 atoms): 185 s on 8 vCPUs (Intel Xeon).", "the free atom in r²SCAN+rVV10, in our DFT code (1 atoms): 312 s on 8 vCPUs (Intel Xeon).", "the free atom in PBEsol, in our DFT code (1 atoms): 91 s on 8 vCPUs (AMD EPYC).", "the free atom in HSE06, in our DFT code (1 atoms): 146 s on 8 vCPUs (AMD EPYC).", "the free atom in DD-PBE0, in our DFT code (1 atoms): 237 s on 8 vCPUs (AMD EPYC 9755).", "the guest's own crystal, relaxed in r²SCAN, in our DFT code (1 atoms): 25 s on 8 vCPUs (Intel Xeon).", "the guest's own crystal, relaxed in r²SCAN+rVV10, in our DFT code (1 atoms): 25 s on 8 vCPUs (Intel Xeon).", "the guest's own crystal, relaxed in PBEsol, in our DFT code (1 atoms): 19 s on 8 vCPUs (AMD EPYC)."]}